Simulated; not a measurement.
{"formula": "FrInP2S7", "space_group": "C2", "property": "relaxed structure and formation energy", "method": {"name": "r²SCAN+rVV10", "program": "dft", "known_error": "On compounds with a large volume per atom in our tests, it missed measured formation enthalpies by 0.06 eV per atom and volumes by 1.7% on average."}, "notes": ["A learned potential took the relaxation's first steps, and DFT finished it. No distortion of lower symmetry was looked for, except any that an order of spins or orbitals brings, so the crystal may be unstable against one.", "The values with spin–orbit coupling rest on a further run, with no atom moved. All the others leave it out.", "The hull is built from a list of measured and predicted phases of these elements, in the same method. Most of those were relaxed by a learned potential and then loosely by DFT, which in a few left the potential's cell as it was.", "A label such as S1 counts that element's sites, in the structure's order.", "Our list of phases has no other structure of this formula, so none was compared.", "Nearly all the compounds of Fr from which the hull is built are copies of like elements' compounds, so a missing competing phase is likelier than usual.", "Francium has no stable isotope, so this crystal is radioactive.", "The gap in r²SCAN+rVV10 is typically 20 to 30% too narrow, by our tests."], "structure": {"cell": {"a": 8.857, "b": 9.874, "c": 6.732, "beta": 97.92}, "sites": [["Fr", "2a", 0, 0, 0], ["In", "2b", 0, 0.6009, 0.5], ["P", "4c", 0.1943, 0.2554, 0.5862], ["S", "2b", 0, 0.1265, 0.5], ["S", "4c", 0.1309, 0.4166, 0.7407], ["S", "4c", 0.1699, 0.6381, 0.2159], ["S", "4c", 0.2023, 0.7864, 0.6587]], "relaxed_in": "r²SCAN+rVV10", "before_relaxation": {"source": "a guess, made by putting other elements into another crystal's structure, with its cell estimated from like compounds, by learned potentials and a fit to DFT's volumes", "space_group": "C2", "cell": {"a": 8.908, "b": 10.08, "c": 6.947, "beta": 97.8}, "sites": [["Fr", "2a", 0, 0, 0], ["In", "2b", 0, 0.5871, 0.5], ["P", "4c", 0.1958, 0.2432, 0.5817], ["S", "2b", 0, 0.1184, 0.5], ["S", "4c", 0.1393, 0.4053, 0.7302], ["S", "4c", 0.1719, 0.6253, 0.2246], ["S", "4c", 0.2004, 0.7697, 0.6579]]}}, "values": {"formation_energy_eV_per_atom": -0.665, "energy_above_hull_meV_per_atom": 0, "band_gap_eV": 2.43, "gap_is_direct": false, "least_direct_gap_eV": 2.48, "density_g_per_cm3": 3.55, "volume_Å3_per_atom": 26.51, "magnetic_order": "none", "formation_energy_with_spin_orbit_eV_per_atom": -0.665, "band_gap_with_spin_orbit_eV": 2.42, "least_direct_gap_with_spin_orbit_eV": 2.47, "dimensions_of_bonding": 3, "is_polar": true, "nearest_neighbours_Å": {"P–S": 2.02, "In–S": 2.6, "Fr–S": 3.58}, "neighbours": {"Fr": "12 S at 3.58 to 4.31 Å [2 more S at 4.68 Å]", "In": "6 S (2 at 2.60, 2 at 2.62 and 2 at 2.68 Å) [InS₆ octahedron, angles 77 to 108°]", "P": "4 S (2 at 2.02, 1 at 2.03 and 1 at 2.15 Å)", "S1": "2 P at 2.15 Å (108° apart) and 2 Fr at 3.59 Å", "S2": "1 P at 2.02 Å, 1 In at 2.60 Å (P–S–In 111°) and 1 Fr at 3.58 Å", "S3": "1 P at 2.03 Å, 1 In at 2.62 Å (P–S–In 87°) and 2 Fr at 3.70 and 4.07 Å", "S4": "1 P at 2.02 Å, 1 In at 2.68 Å (P–S–In 86°) and 2 Fr at 3.75 and 4.31 Å"}, "shortest_distances_of_other_pairs_Å": {"Fr–P": 4.29}, "lowest_mixture_of_other_formulas": [{"formula": "Fr2P2S6", "space_group": "Immm", "share_of_atoms": 0.455, "formation_energy_eV_per_atom": -0.819, "structure_is_by_analogy": true}, {"formula": "In4(P2S6)3", "space_group": "P2_1/c", "share_of_atoms": 0.424, "formation_energy_eV_per_atom": -0.495, "structure_is_from": "the Materials Project"}, {"formula": "In2S3", "space_group": "I4_1/amd", "share_of_atoms": 0.076, "formation_energy_eV_per_atom": -0.772, "structure_is_from": "the Materials Project"}, {"formula": "S", "share_of_atoms": 0.045}], "energy_above_that_mixture_meV_per_atom": -24}, "notes_on_the_results": {"notes": ["Through its 6 S, In shares edges with 2 P, and corners with 2 P. Through its 4 S, P shares an edge with 1 In, and corners with 1 In and 1 P (P–S–P 108°). That count leaves out Fr.", "The formation energy is relative to bcc Fr (a calculated form, as the solid has never been made), fcc In, black P (measured enthalpies usually start from red P or else from white P, which lies higher) and orthorhombic S₈.", "The relaxed crystal is itself among the listed phases, one built by analogy with a form of CsInP₂S₇.", "No moments survive from a start with parallel spins.", "The band gap is indirect, from Γ to a point near k = (0.19, 0, −0.28). At their nearest, the two edges' k-points lie 0.28 Å⁻¹ apart. The least direct gap lies at a point near k = (0.16, 0, −0.25). Here k is in the reciprocal axes of the conventional cell."]}, "run_times": {"relaxation_and_ground_state": ["The learned potential PET-MAD, first guess at the structure, which DFT may not use (11 atoms): 12 s on 4 vCPUs (AMD EPYC).", "r²SCAN+rVV10 single point, 2 runs (11 atoms): 15 s (24 k-points) and 48 s (36 k-points, spin-polarised) on 4 vCPUs (AMD EPYC).", "r²SCAN+rVV10 single point (11 atoms, 150 k-points): 29 s on 16 vCPUs (Intel Xeon).", "r²SCAN+rVV10 relaxation (11 atoms, 36 k-points, 10 steps): 49 s on 16 vCPUs (AMD EPYC).", "r²SCAN+rVV10 single point with band energies (11 atoms, 36 k-points, bands at 85 k-points): 12 s on 16 vCPUs (AMD EPYC).", "r²SCAN+rVV10 single point with band energies, 2 runs (11 atoms, 36 k-points): 18 s (bands at 10 k-points) and 20 s (bands at 16 k-points) on 4 vCPUs (AMD EPYC).", "r²SCAN+rVV10+SOC single point with band energies (11 atoms, 24 k-points, bands at 13 k-points): 26 s on 16 vCPUs (AMD EPYC).", "Together these used 38 vCPU-minutes."]}}